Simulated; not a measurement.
{"property": "local vibrational modes of a defect", "host": "germanium", "formula": "Ge", "defect": "Al on a site of Ge paired with N on a site of Ge", "symbol": "Al_Ge–N_Ge", "charge": "-2", "space_group_of_the_host": "Fd-3m", "series": ["Local modes of N on a site of Ge paired with another defect, in germanium", "Local modes of Al_Ge–N_Ge in germanium, by charge", "Local modes of Al_Ge–N_Ge(-2) across hosts"], "method": "Every value is calculated by DFT, and not measured, in the plane-wave PAW program VASP 6.6.1, and is in the meta-GGA r²SCAN unless it's under another method's name. The cell has 64 sites, on the measured lattice (at 298 K, doi:10.1107/S0021889875010965), with a shifted 2×2×2 k-mesh, a cutoff of 500 eV and the PAW files Al, Ge_d and N_GW_new. Its charge has a uniform background, and its forces no correction for that. Each run began with a rough one in PBEsol, from neutral atoms, whose mismatch in charge can set off a BRMIX warning there. The form and spin that it starts from were the lowest at this charge in HSE06, in a search of many sites, shapes and spins in our DFT code, on an earlier build, in which this charge is stable for some Fermi levels. That leaves out states whose carrier spreads into the host's bands. Such a search misses a lower form in about 4% of cases. r²SCAN relaxed that start, and moved each light atom (N#1 and Al#2) by ±0.02 Å along three axes. The other force constants began as the perfect supercell's in r²SCAN, with guessed springs for new bonds. Those that a local mode needs were then calculated, by further moves along it, until at least 95% of it lay along calculated moves. That analysis is by our own code. To compare methods, r²SCAN, the screened hybrid HSE06 and the GGAs PBEsol and RPBE were each set to relax the defect in a cell of 64 sites with one k-point, and to move it there along the highest of those modes, up to three (only the highest of a degenerate set), allowing for a small change in their shape. All keep that one lattice. Each method's own would change its values. There is no dispersion term, spin–orbit coupling, temperature or zero-point expansion of the lattice.", "lab_check": "For modes of heavier atoms, r²SCAN passed a check against 45 measured lines in semiconductors, with none in an oxide. It found no mode for one. Its harmonic values of the rest were 2.0% off on average and 9% at worst, and its changes between defects in one host were 8% off, with the right sign in 269 of the 270 that were over 3%. HSE06 was about 2% off, and PBEsol and RPBE 3 to 4% too low. Over both H and heavier atoms, 45 isotope shifts were 4.6% off. Most of the measured lines were read in abstracts, reviews and tables, and no mode in a gap of the host's bands was among them.", "known_error": "No larger cell was tried in this host. In silicon, a cell of this size with this k-mesh mostly gave wavenumbers up to 3% lower than one of 216 sites, and another structure for H beside Pt or Ag. Harder PAW files at 950 eV changed 115 defects' modes by 0.5% on average and 7% at most. Moving every atom changed three defects' by at most 0.2%. A mode near a band's edge can count as local in one cell and not in another, and one can be missed if it's weakly localised, above all in a gap, or if it lies mostly on a displaced neighbour. Under 1,000 cm⁻¹ HSE06's values, which come from its forces, are now and then rough. ", "definitions": "A local mode here lies outside the perfect crystal's phonon bands (over 1% above their top, or in a gap and 2.5% clear of them), and has at least 30% of its kinetic energy on the light atoms and their neighbours. The defect's other atoms may have modes of their own, which are given apart, and only where they were calculated and lie over 2% above the bands. The point group is that of the atoms within about 3 Å of the defect, to 0.05 Å. Modes that it makes degenerate are given as one, at their mean, since the cell's shape and its k-points can split them, and can lower the point group too. Wavenumbers are harmonic unless they're called anharmonic, and are for each element's commonest isotope. Whether a mode shows in infrared absorption or Raman scattering isn't calculated. A light atom's force constants and own wavenumbers are with every other atom held, along its three principal axes, and aren't lines of a spectrum. Its quartiles are those of the wavenumbers among which its kinetic energy along that axis is shared once all atoms move. Inside the host's bands these are rough, since they rest mostly on the perfect crystal's force constants, and are no sharp lines. A small v is a vacancy.", "notes": ["In the search this charge was not stable in r²SCAN, so it may not occur in equilibrium.", "A light atom's bond is 0.9% off that of the search, whose cell had 216 sites, so this cell may be too small for it.", "PBEsol has no values, as by our test it relaxed to another structure, or put the unpaired electrons elsewhere."], "structure_in_r²SCAN": {"shape": "One N lies 0.86 Å from a 4-fold site of Ge, with 1 Al at 1.89 Å and 2 Ge at 1.92 Å. One Al lies 0.55 Å from a 4-fold site of Ge, with 1 N at 1.89 Å and 3 Ge at 2.48 to 2.55 Å. Those two atoms are 1.89 Å apart.", "point_group": "Cs", "atoms_Å": {"N#1": "0.000 0.000 0.000", "Al#2": "-0.724 -1.583 -0.725", "Ge#3": "-0.851 0.783 1.530", "Ge#4": "1.530 0.784 -0.852", "Ge#5": "-2.342 -0.618 -2.343", "Ge#6": "0.433 -3.275 -2.240", "Ge#7": "-2.240 -3.275 0.433"}, "largest_force_left_eV/Å": 0.005}, "electrons_in_r²SCAN": {"net_spin_μB": 0, "least_gap_within_one_spin_at_the_k_point_eV": 0.5, "energies_of_other_net_spins_above_it_unrelaxed_with_64_sites_and_one_k_point_eV": {"2 μB": 0.78}}, "top_of_the_host's_phonon_bands_in_r²SCAN": "297 cm⁻¹, from the force constants of a perfect cell of 216 sites.", "local_modes": [{"r²SCAN_wavenumber_cm⁻¹": 662, "degeneracy": 1, "lies": "123% above the host's phonon bands", "motion": "It's shared by N#1 and Al#2.", "shares_of_its_kinetic_energy": {"N#1": 0.79, "Al#2": 0.19}, "moves_for_a_longest_of_1": {"N#1": "0.38 0.84 0.39", "Al#2": "-0.14 -0.29 -0.14"}, "changes_of_bonds_with_those_moves": {"N#1–Al#2": 1.36, "N#1–Ge#3": -0.52, "N#1–Ge#4": -0.51, "Al#2–Ge#7": -0.22, "Al#2–Ge#6": -0.22}, "direction_of_N#1's_move": "22° from a ⟨111⟩ direction", "isotopes_in_r²SCAN": [{"change": "¹⁵N in place of ¹⁴N at N#1", "wavenumber_cm⁻¹": 645, "shift_cm⁻¹": -17.6}], "by_method_with_64_sites_and_one_k_point_cm⁻¹": {"r²SCAN": 678, "HSE06": 683, "RPBE": 634}, "methods'_range_as_%_of_their_mean": 7.5}, {"r²SCAN_wavenumber_cm⁻¹": 594, "degeneracy": 1, "lies": "100% above the host's phonon bands", "shares_of_its_kinetic_energy": {"N#1": 0.91, "Ge#3": 0.04, "Ge#4": 0.04}, "moves_for_a_longest_of_1": {"N#1": "-0.71 0.00 0.70", "Al#2": "0.04 0.00 -0.04", "Ge#3": "0.05 -0.03 -0.07", "Ge#4": "0.07 0.03 -0.05"}, "changes_of_bonds_with_those_moves": {"N#1–Ge#3": -0.97, "N#1–Ge#4": 0.97}, "direction_of_N#1's_move": "0° from a ⟨110⟩ direction", "isotopes_in_r²SCAN": [{"change": "¹⁵N in place of ¹⁴N at N#1", "wavenumber_cm⁻¹": 576, "shift_cm⁻¹": -18.3}], "by_method_with_64_sites_and_one_k_point_cm⁻¹": {"r²SCAN": 572, "HSE06": 601, "RPBE": 503}, "methods'_range_as_%_of_their_mean": 17.6}, {"r²SCAN_wavenumber_cm⁻¹": 345, "degeneracy": 1, "lies": "16% above the host's phonon bands", "shares_of_its_kinetic_energy": {"Al#2": 0.6, "Ge#3": 0.1, "Ge#4": 0.1, "N#1": 0.09, "Ge#6": 0.04, "Ge#7": 0.04}, "moves_for_a_longest_of_1": {"N#1": "0.22 0.43 0.22", "Al#2": "0.13 0.98 0.13", "Ge#3": "0.05 -0.15 -0.19", "Ge#4": "-0.19 -0.15 0.05", "Ge#5": "0.03 -0.04 0.03", "Ge#6": "0.06 -0.12 -0.09", "Ge#7": "-0.09 -0.12 0.06"}, "changes_of_bonds_with_those_moves": {"N#1–Al#2": -0.4, "N#1–Ge#3": -0.49, "N#1–Ge#4": -0.49, "Al#2–Ge#5": -0.26, "Al#2–Ge#7": 0.83, "Al#2–Ge#6": 0.83}, "direction_of_Al#2's_move": "11° from a ⟨100⟩ direction", "isotopes_in_r²SCAN": [{"change": "¹⁵N in place of ¹⁴N at N#1", "wavenumber_cm⁻¹": 344, "shift_cm⁻¹": -1.1}], "by_method_with_64_sites_and_one_k_point_cm⁻¹": {"r²SCAN": 345, "HSE06": 351, "RPBE": 334}, "methods'_range_as_%_of_their_mean": 4.8}, {"r²SCAN_wavenumber_cm⁻¹": 319, "degeneracy": 1, "lies": "8% above the host's phonon bands", "motion": "Al#2 moves to and fro between Ge#7 and Ge#6, lengthening one distance as it shortens the other: an asymmetric stretch.", "shares_of_its_kinetic_energy": {"Al#2": 0.72, "Ge#7": 0.1, "Ge#6": 0.1}, "moves_for_a_longest_of_1": {"N#1": "0.04 0.00 -0.04", "Al#2": "0.70 0.00 -0.72", "Ge#3": "0.00 0.06 0.05", "Ge#4": "-0.05 -0.06 -0.01", "Ge#6": "-0.13 0.12 0.13", "Ge#7": "-0.13 -0.12 0.14"}, "changes_of_bonds_with_those_moves": {"N#1–Ge#3": 0.11, "N#1–Ge#4": -0.11, "Al#2–Ge#7": 0.96, "Al#2–Ge#6": -0.96}, "direction_of_Al#2's_move": "1° from a ⟨110⟩ direction"}, {"r²SCAN_wavenumber_cm⁻¹": 318, "degeneracy": 1, "lies": "7% above the host's phonon bands", "motion": "It mainly stretches Ge#5–Al#2.", "shares_of_its_kinetic_energy": {"Al#2": 0.56, "Ge#5": 0.31}, "moves_for_a_longest_of_1": {"N#1": "0.04 0.14 0.04", "Al#2": "0.69 -0.30 0.66", "Ge#3": "0.03 -0.08 -0.07", "Ge#4": "-0.07 -0.08 0.03", "Ge#5": "-0.31 0.13 -0.31"}, "changes_of_bonds_with_those_moves": {"N#1–Al#2": -0.11, "N#1–Ge#3": -0.17, "N#1–Ge#4": -0.17, "Al#2–Ge#5": 1.45, "Al#2–Ge#7": -0.11, "Al#2–Ge#6": -0.14}, "direction_of_Al#2's_move": "17° from a ⟨110⟩ direction"}], "light_atoms_in_r²SCAN": [{"atom": "N#1", "neighbours_Å": {"Al#2": 1.885, "Ge#3": 1.918, "Ge#4": 1.919}, "principal_axes": [{"axis": "-0.38 -0.84 -0.39", "force_constant_eV/Å²": 18.6, "own_wavenumber_cm⁻¹": 601, "quartiles_cm⁻¹": [660, 660, 660]}, {"axis": "0.71 0.01 -0.70", "force_constant_eV/Å²": 16.7, "own_wavenumber_cm⁻¹": 569, "quartiles_cm⁻¹": [590, 590, 590]}, {"axis": "0.59 -0.54 0.59", "force_constant_eV/Å²": 2.48, "own_wavenumber_cm⁻¹": 219, "quartiles_cm⁻¹": [200, 220, 220]}]}, {"atom": "Al#2", "neighbours_Å": {"N#1": 1.885, "Ge#5": 2.484, "Ge#7": 2.549, "Ge#6": 2.549}, "principal_axes": [{"axis": "-0.33 -0.88 -0.33", "force_constant_eV/Å²": 15.6, "own_wavenumber_cm⁻¹": 396, "quartiles_cm⁻¹": [320, 350, 350]}, {"axis": "-0.71 0.00 0.71", "force_constant_eV/Å²": 8.42, "own_wavenumber_cm⁻¹": 291, "quartiles_cm⁻¹": [270, 320, 320]}, {"axis": "0.63 -0.47 0.62", "force_constant_eV/Å²": 7.29, "own_wavenumber_cm⁻¹": 271, "quartiles_cm⁻¹": [170, 320, 320]}]}], "bonds_by_method_with_64_sites_and_one_k_point_Å": {"N#1–Al#2": {"r²SCAN": 1.877, "HSE06": 1.877, "RPBE": 1.904}}, "host_crystal": {"primitive_cell_Å": ["0.0000 2.8289 -2.8289", "-2.8285 -2.8288 0.0000", "0.0000 2.8289 2.8289"], "supercell_matrices": {"64 sites": [[2, 4, 2], [2, 0, 2], [2, 0, -2]]}}, "run_times": ["r²SCAN relaxation, force constants and local modes, in VASP, in the small cell, on a 2×2×2 k-mesh (64 atoms): 5,748 s on 32 vCPUs (AMD EPYC).", "r²SCAN relaxation and displacements, in VASP, in the small cell (64 atoms): 2,667 s on 16 vCPUs (AMD EPYC).", "HSE06 relaxation and displacements, in VASP, in the small cell (64 atoms): 3,362 s on 32 vCPUs (AMD EPYC).", "PBEsol relaxation and displacements, in VASP, in the small cell (64 atoms): 1,587 s on 16 vCPUs (AMD EPYC).", "RPBE relaxation and displacements, in VASP, in the small cell (64 atoms): 2,627 s on 16 vCPUs (AMD EPYC).", "r²SCAN single point at another spin, in VASP, in the small cell (64 atoms): 113 s on 32 vCPUs (AMD EPYC)."]}